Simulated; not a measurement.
{"formula": "Rb4Pu3HfSe8", "space_group": "R-3m", "property": "orbital make-up of the electronic states", "method": {"name": "r²SCAN+rVV10, with Löwdin's projections of the states", "program": "our DFT code", "known_error": "In our tests on 61 crystals, our DFT code and VASP agreed within 0.05 eV on a centre and 1 point on a share nine times in ten, but another choice of orbitals often changes a share by 10 to 60% of itself, and typically moves a centre by 0.1 eV, or by 0.3 for an early metal's d and 0.7 for a metal's p."}, "notes": ["Our DFT code projects the states on free atoms' orbitals, made orthogonal by Löwdin's method, and our own script averages over energy, so counts and shares are approximate.", "A shell's centre is the mean energy of the middle 80% of its filled states, over all its element's atoms, and its marks are the means around their 10% and 90% points. Its count includes its share of the bonds, so a formally empty shell has one too.", "Energies are from the Fermi level, and states are counted down to −12 eV, or −17 for Rb 4p, Pu 6d, Hf 5d and Se 4p. A shell may have gaps between its marks, so its centre is a mean and needn't be a level. Weight in a distant band can pull a mark far out, and the centre too.", "In reality the 5f states of Pu are much changed by spin–orbit coupling and by correlation, which are left out, so their figures are only a rough guide.", "Densities of states are of both spins, and are converged to about 5%, except beside narrow peaks and in dips. Those at the Fermi level are averaged over about 0.1 eV, so beside a steep edge they take in its tail.", "The empty d shell of Rb isn't projected on, though those of Ca, Sr and Ba are. So the other atoms' figures take in part of that weight, and can read up to about a fifth higher than they would beside one of those three.", "The rest of the states lies in shells that aren't named, such as most elements' outer s, or in no orbital, as between the atoms. Most metals' empty p shells aren't projected on, so their neighbours' counts and shares take in part of that weight.", "The d shell of Pu is wide enough to take in part of the neighbours' states, so its weight in the filled states and at the Fermi level can be too high.", "These states are calculated without spin–orbit coupling, which would split Hf 5d, Rb 4p and Se 4p.", "The remaining notes are on the crystal's structure and ground state.", "A partly filled 5f shell has several states in r²SCAN, and a calculation can end in one that is up to 0.1 eV per atom above the lowest, with another gap and another ranking of the magnetic orders. In our tests, r²SCAN's volumes for metals with moments on plutonium ran from 6% too small to 10% too large.", "The ground state's moments on plutonium are the spins alone, without the orbital moments that spin–orbit coupling brings. The real moments on plutonium, and their order, may be quite different, and in many such metals they vanish.", "r²SCAN+rVV10 can give a metal moments that are too large, or that the real one lacks, and can choose the wrong order."], "caution": "The crystal's structure or ground state is in some doubt; see the notes after the results.", "structure": {"cell": {"a": 8.476, "c": 23.579}, "sites": [["Rb", "3a", 0, 0, 0], ["Rb", "9e", 0.5, 0, 0], ["Pu", "9d", 0.5, 0, 0.5], ["Hf", "3b", 0, 0, 0.5], ["Se", "6c", 0, 0, 0.235], ["Se", "18h", 0.1543, 0.8457, 0.5646]], "relaxed_in": "r²SCAN+rVV10", "starting_structure": "a calculated one from the Alexandria database"}, "values": {"filled_shells": {"Rb 4p": {"electrons_per_atom": 6.0, "centre_eV": -12.56, "lower_mark_eV": -13.3, "upper_mark_eV": -12.2}, "Pu 6d": {"electrons_per_atom": 1.9, "centre_eV": null, "lower_mark_eV": null, "upper_mark_eV": -2.8}, "Pu 5f": {"electrons_per_atom": 5.5, "centre_eV": -1.0, "lower_mark_eV": -2.2, "upper_mark_eV": -0.5}, "Hf 5d": {"electrons_per_atom": 2.5, "centre_eV": null, "lower_mark_eV": null, "upper_mark_eV": -2.6}, "Se 4p": {"electrons_per_atom": 4.7, "centre_eV": -3.56, "lower_mark_eV": -4.8, "upper_mark_eV": -2.6}}, "states_at_the_fermi_level_per_eV_per_atom": 0.52, "mean_states_per_eV_per_atom_in_ranges_from_the_fermi_level": {"−1.5 to 0 eV": 0.62, "−0.3 to 0 eV": 0.21, "0 to 0.3 eV": 0.48, "0 to 1.5 eV": 0.53}, "shares_at_the_fermi_level_percent": {"Pu 5f": 79, "Pu 6d": 9, "Hf 5d": 5, "Se 4p": 3, "the rest": 3}, "states_at_the_fermi_level_per_eV_per_atom_of_its_element": {"Pu 6d": 0.25, "Pu 5f": 2.2, "Hf 5d": 0.45, "Se 4p": 0.031}}, "ground_state": {"method": "r²SCAN+rVV10", "program": "our DFT code", "energy_above_hull_meV_per_atom": 10, "magnetic_order": "ferromagnetic", "kind_of_order_is_decided_in_this_method": false}, "notes_on_the_results": {"notes": ["Part of Pu 6d lies far down, among the s bands, which pull its lower mark down to −13.8 eV, and can pull its centre too, which comes out at −5.44 eV, so neither is given as a value.", "Part of Hf 5d lies far down, among the s bands, which pull its lower mark down to −10.7 eV, and can pull its centre too, which comes out at −4.51 eV, so neither is given as a value.", "Within 1.5 eV of the Fermi level the density of states, per eV and atom and averaged over about 0.1 eV, is highest (1.59) at −0.65 eV. It stays above half of that from −0.72 to −0.53 eV. Unaveraged, it is under 0.002, as in a gap or a very light band, from about −0.46 to −0.16 eV.", "The remaining notes are on the crystal's structure and ground state.", "The magnetic order is undecided, since the lowest states are too close to rank with confidence.", "The ground state's Fermi level lies about 0.2 eV above a gap of about 0.3 eV, with 1 electron between them for every 16 atoms. DFT can miss strong correlation in the 5f bands of plutonium, so the real states at the Fermi level may be quite different.", "Spin–orbit coupling takes the ground state's density of states at the Fermi level from 0.52 to 0.85 per eV per atom. So large a change may come from a sharp peak, and is then unreliable."]}, "run_times": {"this_property": ["Our DFT code, r²SCAN+rVV10 single point with density of states (16 atoms, 5×5×5 k-mesh, 10×10×10 k-mesh for the density of states, spin-polarised): 1.8 min on 16 vCPUs (AMD EPYC)."]}}